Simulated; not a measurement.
{"fragment": "SiH2SiH2", "formula": "Si2H4", "face": "PtSi(011)", "about": "Part of a network of reactions for the thermal atomic layer deposition of PtSi on itself. The slab was cut from the crystal at rev-vdW-DF2's lattice (a = 5.657, b = 3.626, c = 5.967 Å), and is 8.2 Å thick, with its lowest 50% of atoms held and Si outermost. In rev-vdW-DF2 it had the lowest surface energy of 37 endings of 9 low-index faces that aren't polar, each in its smallest cell, at chemical potentials midway between those of the film's equilibria with its two neighbouring solids. In rev-vdW-DF2's tests of this slab with Cl, CO and an adatom, a finer k-mesh than the energies' moved an energy of adsorption by up to 0.02 eV (1.4%), and more held layers by 0.11 eV (9.7%), where the percentages are of those energies' mean size.", "method": "Plane-wave PAW DFT. rev-vdW-DF2 made the structures and vibrations, from starts that learned potentials proposed, and r²SCAN+rVV10, optB88-vdW and RPBE are single points on those structures. optB88-vdW is close kin to rev-vdW-DF2, so their agreement shows little, and RPBE has no dispersion, so it binds large fragments too weakly. A star marks what is adsorbed. Each fragment is alone in its cell on a clean face, where a film that grows is crowded and rough. Energies are electronic, with no zero-point energy unless they say so. The slab is Pt48Si48, with its lowest 48 atoms held, in a cell of 1.58 nm² by 25 Å, with a dipole correction. Its k-mesh is 2×2 shifted for structures and 2×2 shifted for energies, which are extrapolated from a Gaussian smearing of 0.2 eV. Each energy had a search for lower electronic states. rev-vdW-DF2's also tested for a magnet, and the other methods have spin only where it found one. Free molecules and solids were relaxed in rev-vdW-DF2 too, in cells and meshes of their own, and each method has one cutoff for them and the slab. Atoms count as bonded within 1.22 times the sum of their covalent radii plus 0.1 Å, and hollows of different stacking aren't told apart. Wavenumbers are with the slab held still, so by the reduced mass the stretch of a bond to one of its atoms is too low, by up to about half where that atom is much the lighter.", "search": "The learned potential PET-MAD relaxed 40 starts, which were made by docking it at random sites. It then tried 16 changes to the lowest. Another learned potential relaxed 96 more starts. DFT relaxed 2 of the proposed structures.", "known_errors": ["Against 9 binding energies of H, O and small molecules on Ru, Rh and Ir, derived from measurements, the mean absolute error was 0.33 eV (29% of the mean size) in rev-vdW-DF2, 0.49 (43%) in r²SCAN+rVV10, 0.33 (29%) in optB88-vdW and 0.29 (25%) in RPBE. In rev-vdW-DF2, all of them were too strong. RPBE's error is mostly that of NH₃ and two alkanes, which it binds too weakly or not at all. In rev-vdW-DF2, 7 differences between them of over 0.2 eV (0.61 on average) were 25% off, and 100% had the right sign. So rev-vdW-DF2 missed our pass mark (0.2 eV and 25%, with differences under 50% off and 85% right in sign). Trends between faces are barely tested. No measured case had a halogen, a precursor or a large ligand, or was on Mo or a compound.", "A random 75 early fragments were searched again, about three times as hard and from another seed. In rev-vdW-DF2 that found a state over 0.1 eV lower (3% of a mean formation energy) in 6 of them, by at most 0.8 eV. The larger ones among them had had about 50 to 65 starts on PET-MAD, where later ones have 112."], "first_starts_that_became_something_else_on_PET-MAD": {"SiH2SiH* + H*": 1}, "formation_energy_eV": {"reaction": "2 SiH4(g) → SiH2SiH2* + 2 H2(g)", "rev-vdW-DF2": -1.51, "r²SCAN+rVV10": -1.76, "optB88-vdW": -1.46, "RPBE": -1.02, "range": "0.74 eV, 51% of their mean size (0.30 eV without RPBE)", "signs": "agree"}, "in_rev-vdW-DF2": {"bonded": "Si to 1 Si (×2)", "bonds_to_the_slab_Å": {"Si1–Si(s)": [2.35], "Si4–Si(s)": [2.35]}, "own_bonds_Å": {"Si1–H2": 1.5, "Si1–H3": 1.5, "Si1–Si4": 2.38, "Si4–H5": 1.5, "Si4–H6": 1.5}, "bader_charge_e": 0.27, "bader_charges_e": {"Si1": 1.4, "H2": -0.63, "H3": -0.63, "Si4": 1.39, "H5": -0.63, "H6": -0.63}, "work_function_eV": {"clean": 5.07, "with_it": 4.92}, "largest_move_of_a_slab_atom_Å": 0.09, "wavenumbers_cm-1": "56 82 117 276 301 356 392 422 527 602 607 661 880 888 2115 2119 2136 2142", "poses_and_their_eV_above_it_on_the_structures_mesh": [["Si to 1 Si (×2)", 0.0], ["Si to 1 Pt; Si to 1 Si", 0.32]], "structure_Å": "Si1 0.00 0.00 2.21; H2 0.03 -1.17 3.14; H3 -1.12 0.91 2.61; Si4 2.09 1.15 2.20; H5 2.09 2.32 3.14; H6 3.20 0.22 2.58; Si(s) -0.16 -0.67 -0.03; Si(s) 2.26 1.83 -0.04"}, "run_times": ["a search for a fragment's poses with the learned potential PET-MAD (102 atoms): 280 s on 16 vCPUs (Intel Xeon).", "relaxations with a learned potential, and not DFT (102 atoms): 11 s on one shared H100.", "rev-vdW-DF2 relaxation of a slab, 3 runs (96 to 102 atoms): 43 to 160 s each on 16 vCPUs (AMD EPYC).", "rev-vdW-DF2 single point on a slab, with a search for lower electronic states, 3 runs (96 to 102 atoms): 25 to 514 s each on 16 vCPUs (AMD EPYC, Intel Xeon).", "r²SCAN+rVV10 single point on a slab, with a search for lower electronic states, 2 runs (96 to 102 atoms): 137 to 207 s each on 16 vCPUs (AMD EPYC).", "optB88-vdW single point on a slab, with a search for lower electronic states, 2 runs (96 to 102 atoms): 42 to 60 s each on 16 vCPUs (AMD EPYC).", "RPBE single point on a slab, with a search for lower electronic states, 2 runs (96 to 102 atoms): 25 to 33 s each on 16 vCPUs (AMD EPYC).", "rev-vdW-DF2 force constants of an adsorbate by finite differences in the DFT code (102 atoms): 1,675 s on 16 vCPUs (Intel Xeon)."]}